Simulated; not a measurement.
{"formula": "Rb3Ce2PuSe6", "space_group": "C2/m", "property": "effective masses", "method": {"name": "r²SCAN+rVV10 without spin–orbit coupling or phonons, as the bare bands' conductivity masses, averaged over each edge's carriers at 300 K", "program": "The DFT code and BoltzTraP2 26.3.1"}, "notes": ["A carrier's mass is the harmonic mean over directions.", "The distance to the next band is the least at one k-point, among the states within 0.1 eV of the edge.", "A density-of-states mass is that of one band with both spins which would hold as many carriers.", "The moments are held in their order, which a real crystal may have lost at 300 K. Another order, even of nearly the same energy, can halve or double a heavy mass.", "Values are capped at 50 mₑ. A heavier mass is only rough, and the interpolation's noise can make it far too light.", "In reality an actinide's 5f bands are much changed by spin–orbit coupling and by correlation, which are left out, so the figures for any edge that is made of them are only a rough guide.", "Coordinates of k are in the reciprocal axes of the conventional cell.", "The remaining notes are on the crystal's structure and ground state.", "r²SCAN leaves the 4f electron of trivalent Ce at the Fermi level, which can make an insulator a metal. A partly filled 4f shell has several states in r²SCAN, and a calculation can end in one that is up to 0.1 eV per atom above the lowest.", "A partly filled 5f shell has several states in r²SCAN, and a calculation can end in one that is up to 0.1 eV per atom above the lowest, with another gap and another ranking of the magnetic orders.", "r²SCAN puts the filled 5f levels of plutonium too high and the empty ones too low, so the real gap may be much wider than r²SCAN's.", "r²SCAN+rVV10 can choose the wrong magnetic order, or give one to a crystal that really has none."], "caution": "Some of these results are doubtful; see the notes after them.", "structure": {"cell": {"a": 7.583, "b": 13.083, "c": 8.261, "beta": 107.78}, "sites": [["Rb", "2a", 0, 0, 0], ["Rb", "4g", 0, 0.3323, 0], ["Ce", "4h", 0, 0.1664, 0.5], ["Pu", "2d", 0, 0.5, 0.5], ["Se", "4i", 0.2378, 0, 0.7023], ["Se", "8j", 0.2321, 0.3356, 0.7015]], "relaxed_in": "r²SCAN+rVV10", "starting_structure": "a calculated one from the Alexandria database"}, "values": {"electron_mass_mₑ": "over 50", "electron_masses_by_direction_mₑ": {"at 9° from the normal to the bc plane": 36, "along b": "over 50", "at 9° from c": "over 50"}, "electron_density_of_states_mass_mₑ": 12, "effective_density_of_conduction_states_at_300_K_per_cm3": 1e+21, "conduction_bottom_at": "near k = (0.29, 0, 0.21)", "distance_to_the_next_conduction_band_of_its_spin_eV": 0.06, "distance_to_the_conduction_bottom_of_the_other_spin_eV": 0.79, "hole_mass_mₑ": "over 50", "hole_masses_by_direction_mₑ": {"along b": "over 50", "along a": "over 50", "normal to the ab plane": "over 50"}, "hole_density_of_states_mass_mₑ": 16, "effective_density_of_valence_states_at_300_K_per_cm3": 1.5e+21, "valence_top_at": "zone-boundary point k = (0, 0, 0.5)", "distance_to_the_next_valence_band_of_its_spin_eV": 0.0, "distance_to_the_valence_top_of_the_other_spin_eV": 1.59}, "ground_state": {"method": "r²SCAN+rVV10", "program": "dft", "energy_above_hull_meV_per_atom": 0, "magnetic_order": "ferromagnetic", "kind_of_order_is_decided_in_this_method": false}, "notes_on_the_results": {"notes": ["Electrons, whose edge lies at a point near k = (0.29, 0, 0.21): 36.5 mₑ at 9° from the normal to the bc plane, 69 along b and 110 at 9° from c, with a harmonic mean of 59. Their density-of-states mass, that of one band with both spins which would hold as many carriers as all their valleys do, is 11.8 mₑ. At the edge's own wavevector, the next band of its spin lies 0.12 eV higher. Among the states within 0.1 eV of the edge, that vertical distance falls to about 0.06 eV. The other spin's edge lies about 0.79 eV higher.", "The valence band comes within 0.02 eV of its top at a point near k = (0.29, 0, 0.21) too.", "Holes, whose edge lies at the zone-boundary point k = (0, 0, 0.5): 55 mₑ along b, 83 along a and 2900 normal to the ab plane, with a harmonic mean of 98. Their band comes within 0.02 eV of that edge at a point near k = (0.29, 0, 0.21), where the gap counts as direct. Their density-of-states mass, that of one band with both spins which would hold as many carriers as all their valleys do, is 15.6 mₑ. At the edge's own wavevector, the next band of its spin lies 0.07 eV lower. Among the states within 0.1 eV of the edge, that vertical distance falls to zero. The other spin's edge lies about 1.59 eV lower.", "HSE06 puts the conduction bottom at zone-boundary point k = (0, 1, 0), so the electrons' masses may differ from these.", "HSE06 puts the valence top at Γ, so the holes' masses may differ from these.", "The gap of these bands, 0.41 eV, is well under HSE06's, 2.45, so their edges may be other states than the real ones, or have other shapes.", "The conduction band may be cerium's 4f, which r²SCAN misplaces.", "The remaining notes are on the crystal's structure and ground state.", "The ground state's moments on plutonium are the spins alone, without the orbital moments that spin–orbit coupling brings. The real moments on plutonium, and their order, may be quite different, or they may vanish.", "The magnetic order is undecided, since the lowest states are too close to rank with confidence."], "on_the_method": {"known_error": "We have no test on magnets or on bands as narrow as its electrons' and holes', whose masses depend strongly on the functional, and whose real carriers often hop as small polarons."}}, "run_times": {"this_property": ["r²SCAN+rVV10 single point with band energies, 5 runs (12 atoms, 100 k-points, spin-polarised): from 1.9 min (bands at 1 k-point) to 5.0 min (bands at 52 k-points) on 16 vCPUs, summing to 16 min.", "BoltzTraP2, band interpolation and Boltzmann transport (12 atoms, 4 bands, 52 irreducible k-points): 3 s on 4 vCPUs (Intel Xeon).", "Together these used 4.2 vCPU-hours."]}}